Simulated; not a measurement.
{"formula": "CuS", "space_group": "P6_3/mmc", "property": "surface energy and work function", "of": {"face": "(1 0 -1 1)", "terminations": ["S (out of CuS), with CuS at 0.44 Å and Cu at 1.08 Å beneath it as cut", "Cu (out of CuS), with Cu at 0.61 Å, CuS2 at 1.11 Å, CuS2 at 1.56 Å, Cu at 2.06 Å, CuS at 2.70 Å and CuS at 3.17 Å beneath it as cut"]}, "method": {"name": "r²SCAN on a slab", "program": "dft", "known_error": "In our r²SCAN tests, work functions were 0.2 eV too low on average and up to 0.7 (37 faces of 16 crystals), and five elements' mean surface energies within 21% of measurement; compounds' are untested."}, "notes": ["The surface stress is rough: in our test on one face of a metal, it went from 0.8 to 1.9 N/m with the mesh and the thickness.", "The cut shares one plane's atoms unevenly between the two sides, and a face that ends in a whole plane can have very different values.", "The cut breaks 11.1 Cu–S (2.18 to 2.29 Å) bonds per nm², for the two new faces together.", "The slab's two sides differ, so its energy and stress are their means, and any pair of numbers is in the order of the terminations.", "The slab is bare and stoichiometric. A learned potential (PET-OMat) chose its cut and starting positions, from which r²SCAN relaxed it, with its middle held. A reconstruction may have been missed, and no other thickness was tried.", "The remaining notes are on the crystal's structure and ground state.", "A real form can lie above another if it is made at high pressure or temperature. DFT can also misrank two forms, as r²SCAN puts rutile above anatase, and hcp Co above bcc."], "caution": "Some of these results are doubtful; see the notes after them.", "structure": {"cell": {"a": 3.771, "c": 16.34}, "sites": [["Cu", "2c", "1/3", "2/3", 0.25], ["Cu", "4f", "1/3", "2/3", 0.6071], ["S", "2d", "1/3", "2/3", 0.75], ["S", "4e", 0, 0, 0.0643]], "relaxed_in": "r²SCAN", "starting_structure": "a measured one from the Crystallography Open Database", "slab": {"atoms": 48, "thickness_A": 12.8, "surface_cell": {"a": 3.77, "b": 16.77, "gamma": 83.5}}}, "values": {"mean_surface_energy_J_per_m2": 0.54, "work_function_eV": [5.39, 5.14], "mean_tensile_surface_stress_averaged_over_directions_N_per_m": 0.5, "outer_atoms_move_out_from_slab_middle_A": [{"S": -0.21}, {"Cu": -1.56}]}, "ground_state": {"method": "r²SCAN", "program": "dft", "energy_above_hull_meV_per_atom": 8, "magnetic_order": "none"}, "notes_on_the_results": {"notes": ["Relaxing moves Cu atoms by up to 1.6 Å, so the values are of a face that has rearranged, and may no longer end as it was cut.", "Another cut of this face gives 0.57 J/m², as the mean of its two sides.", "Another cut of this face gives 0.66 J/m².", "The remaining notes are on the crystal's structure and ground state.", "The crystal lies 8 meV per atom above another structure of this formula, one from our own calculations in space group R-3m."]}, "run_times": {"this_property": ["The learned potential PET-OMat, first guess at the structure, which DFT may not use (12 atoms): 8 s on 4 vCPUs (AMD EPYC).", "The learned potential PET-OMat, screening and relaxations of candidate slabs, 4 runs (at most 112 atoms): from 52 s (1 face) to 7.2 min (14 faces) on 16 vCPUs, summing to 14 min.", "r²SCAN relaxation in a fixed cell, 5 runs (cell with vacuum): from 10 s (12 atoms, 100 k-points, 4 steps) to 3.6 min (96 atoms, 20 k-points, 4 steps) on 16 vCPUs (AMD EPYC), summing to 10 min.", "r²SCAN single point, 2 runs (12 atoms): 27 s (225 k-points, cell with vacuum) and 27 s (900 k-points) on 4 vCPUs (AMD EPYC).", "r²SCAN single point, 6 runs: from 45 s (12 atoms, 1,260 k-points) to 2.7 min (48 atoms, 60 k-points, cell with vacuum) on 16 vCPUs (AMD EPYC), summing to 12 min.", "Together these used 9.6 vCPU-hours.", "These runs were for 5 cuts of its faces together."]}}